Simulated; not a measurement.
{"formula": "C20H22N8Pd", "space_group": "P-1", "property": "Bader charges", "method": {"name": "r²SCAN+rVV10, with Bader's analysis of the density", "program": "our DFT code", "known_error": "In our tests on over 100 crystals, our DFT code's and VASP's mean charges of an element differed by 0.01 e in the median, and by about 0.3 e at most, in perchlorates, where our DFT code's match a calculation with all the electrons."}, "notes": ["Sites are numbered by element in the order of the structure's list, and are given only where an element's atoms differ by 0.05 e or more.", "A Bader charge is not an oxidation state: in a salt it's usually smaller, and in an alloy it also counts how the atoms share the space.", "Our own script averages the atoms' charges, and gives any maximum of the density on a bond between two like atoms of a non-metal or metalloid to those atoms.", "The remaining notes are on the crystal's structure and ground state.", "In a crystal of molecules, the gap in r²SCAN+rVV10 was typically 35 to 45% narrower than by G₀W₀ in our tests."], "values": {"mean_charges_e": {"Pd": 0.87, "C": 0.31, "N": -1.0, "H": 0.04}, "charges_of_unlike_sites_e": {"C1": -0.01, "C2": 0.5, "C3": -0.02, "C4": 0.5, "C5": 0.01, "C6": 1.06, "C7": -0.02, "C8": 0.04, "C9": 1.02, "C10": 0.04, "N1": -1.26, "N2": -0.77, "N3": -0.73, "N4": -1.25, "H1": 0.07, "H2": 0.16, "H3": -0.01, "H4": 0.08, "H5": 0.03, "H6": 0.03, "H7": -0.01, "H8": 0.02, "H9": 0.12, "H10": 0.0, "H11": -0.01}, "mean_basin_volumes_Å3": {"Pd": 17.3, "C": 9.2, "N": 13.4, "H": 6.7}}, "structure": {"cell": {"a": 5.494, "b": 8.287, "c": 10.631, "alpha": 88.56, "beta": 78.82, "gamma": 75.45}, "sites": [["Pd", "1a", 0, 0, 0], ["C", "2i", 0.0063, 0.4078, 0.7404], ["C", "2i", 0.0426, 0.7339, 0.199], ["C", "2i", 0.1647, 0.4894, 0.7863], ["C", "2i", 0.2153, 0.285, 0.9478], ["C", "2i", 0.2722, 0.427, 0.8905], ["C", "2i", 0.3039, 0.2089, 0.0594], ["C", "2i", 0.3218, 0.7536, 0.4779], ["C", "2i", 0.3866, 0.8859, 0.6761], ["C", "2i", 0.4638, 0.128, 0.2198], ["C", "2i", 0.4945, 0.2454, 0.432], ["N", "2i", 0.0591, 0.2066, 0.9025], ["N", "2i", 0.2241, 0.0733, 0.1018], ["N", "2i", 0.3255, 0.0198, 0.205], ["N", "2i", 0.4554, 0.2487, 0.1314], ["H", "2i", 0.0822, 0.5464, 0.3404], ["H", "2i", 0.1652, 0.8032, 0.2299], ["H", "2i", 0.1508, 0.7176, 0.5288], ["H", "2i", 0.2028, 0.6024, 0.743], ["H", "2i", 0.1929, 0.8754, 0.718], ["H", "2i", 0.2584, 0.8767, 0.4385], ["H", "2i", 0.3157, 0.2213, 0.485], ["H", "2i", 0.3659, 1.0106, 0.6367], ["H", "2i", 0.3945, 0.4901, 0.9276], ["H", "2i", 0.412, 0.6666, 0.397], ["H", "2i", 0.4415, 0.3684, 0.3901]], "relaxed_in": "r²SCAN+rVV10", "starting_structure": "a measured one from the Crystallography Open Database"}, "ground_state": {"method": "r²SCAN+rVV10", "program": "our DFT code", "energy_above_hull_meV_per_atom": 176, "magnetic_order": "none"}, "notes_on_the_results": {"notes": ["The remaining notes are on the crystal's structure and ground state.", "Its volume ends 5% smaller than in the measured structure from which it began. The calculation leaves out thermal and zero-point expansion."]}, "run_times": {"this_property": ["Our DFT code, r²SCAN+rVV10 single point with Bader charges (51 atoms, 105 k-points): 34 s on 16 vCPUs (AMD EPYC)."]}}